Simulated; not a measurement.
{"formula": "Cu2O", "space_group": "Pn-3m", "property": "a dopant's or impurity's charge states, levels and formation energy", "of": {"defect": "Er on Cu's site"}, "series": ["Guests on Cu's site in Cu2O (Pn-3m)", "Er on Cu's site in different crystals"], "results": {"r²SCAN": {"method": {"name": "r²SCAN supercell at one k-point, searched from several starting structures in PBEsol, corrected for its size, and set against HSE06's band edges, with the energies of the states that are stable or nearly so from a larger supercell of 120 atoms, with the 4f electrons of Er held in the core, as many as Er³⁺ has", "program": "VASP 6.6.1 for the supercells and the alignment of the band edges, and our DFT code for the host's permittivities, gap in HSE06 and competing phases, with our own scripts for the search, the relaxations and the size correction", "known_error": "As it's run here, against 16 measured levels of s and p elements on a site (12 in Si or Ge), this method was 0.09 eV off on average, or 7% of the gap (34% at worst), where guessing mid-gap is 31% off. That passed our mark. It gave no value for 2 more. The tests of the method as it's run here weren't blind: the calculation, and our rules for which values count, were refined after results on those cases had been seen, though nothing was fitted to them. Any level at which the 4f shell of Er gains or loses an electron is missing, and so is any charge that needs one. Formation energies were checked only for 8 interstitial 3d metals in Si, and were 0.43 eV (16%) from measured ones on average, and mostly too low.", "formation_energies": "They are VASP's, all raised by 0.39 eV, which is our DFT code's difference from it on single points at a charge of +2, each with its own elements. That is because VASP's PAW files here are lighter. The codes' difference can change with the guest's valence and bonds, so at another charge most of that shift may not apply."}, "values": {"host_band_gap_in_HSE06_eV": 2.03, "stable_charges": [2, 1, 0], "further_charges_may_be_stable": true, "transition_levels": [{"charges": "+2/+1", "above_valence_band_eV": 1.51, "below_conduction_band_eV": 0.52}, {"charges": "+1/0", "above_valence_band_eV": 1.83, "below_conduction_band_eV": 0.2, "kind": "probably a shallow donor"}], "formation_energy_with_fermi_level_at_valence_band_top_eV": {"+2": -5.2, "+1": -3.68, "0": -1.85}, "formation_energy_with_fermi_level_in_mid_gap_eV": -3.17, "growth_for_these_energies": {"chemical_potentials_from_elements_at_0_K_eV": {"Er": 0.0, "Cu": 0.0}}, "unpaired_electrons_outside_4f_shells": {"+2": 0, "+1": 1, "0": 0}}, "bader_charges": {"method": "Bader's partition of r²SCAN's density in our DFT code, on VASP's structures and spins, in units of e. They are usually much smaller than formal charges.", "by_the_cell's_charge": {"+2": {"guest": 2.05, "atom_that_it_replaces": 0.57, "nearest_neighbours": [{"element": "O", "count": 4, "mean_charge": -1.21, "in_the_perfect_crystal": -1.15}]}, "+1": {"guest": 2.03, "atom_that_it_replaces": 0.57, "nearest_neighbours": [{"element": "O", "count": 4, "mean_charge": -1.21, "in_the_perfect_crystal": -1.15}]}, "0": {"guest": 2.0, "atom_that_it_replaces": 0.57, "nearest_neighbours": [{"element": "O", "count": 4, "mean_charge": -1.22, "in_the_perfect_crystal": -1.15}]}}}, "second_code": {"method": "Our DFT code repeated the stable states in r²SCAN as single points on VASP's structures and spins, with its own PAW files and its own energies of the elements. It then searched each for a lower electronic state, with the spin free and the atoms held. The structures, the band edges, any change in a larger supercell and any hydrogen-like estimate are taken from the first calculation, so those aren't checked.", "levels_above_valence_band": {"(+2/+1)": {"VASP_eV": 1.51, "dft_eV": 1.56, "difference_as_percent_of_the_gap": 2.1}, "(+1/0)": {"VASP_eV": 1.83, "dft_eV": 1.86, "difference_as_percent_of_the_gap": 1.4}}, "formation_energy_from_the_elements_in_mid_gap": {"VASP_eV": -3.56, "dft_eV": -3.17, "difference_as_percent": 11.0}, "search_by_charge": {"+2": "It found no state more than 0.05 eV lower.", "+1": "It found no state more than 0.05 eV lower.", "0": "It found no state more than 0.05 eV lower."}}}, "HSE06": {"method": {"name": "HSE06 supercell at one k-point, with the atoms relaxed from where r²SCAN left them after a search in PBEsol, and corrected for its size, with r²SCAN's changes of energy in a larger supercell of 120 atoms, with the 4f electrons of Er held in the core, as many as Er³⁺ has", "program": "Our DFT code, after the semilocal runs in VASP 6.6.1, with our own scripts for the search, the relaxations and the size correction", "known_error": "As it's run here, against 18 measured levels of s and p elements on a site (13 in Si or Ge), this method was 0.08 eV off on average, or 9% of the gap (36% at worst), and mostly too high, where guessing mid-gap is 32% off. That passed our mark. The tests of the method as it's run here weren't blind: the calculation, and our rules for which values count, were refined after results on those cases had been seen, though nothing was fitted to them. Any level at which the 4f shell of Er gains or loses an electron is missing, and so is any charge that needs one."}, "values": {"host_band_gap_eV": 2.03, "stable_charges": [2, 1, 0], "further_charges_may_be_stable": true, "transition_levels": [{"charges": "+2/+1", "above_valence_band_eV": 1.2, "below_conduction_band_eV": 0.84, "doubt": "One of its states may have a widely spread carrier, so it is less sure"}, {"charges": "+1/0", "above_valence_band_eV": 1.55, "below_conduction_band_eV": 0.48, "doubt": "One of its states may have a widely spread carrier, so it is less sure"}]}}, "DD-RSH-CAM": {"method": {"name": "DD-RSH-CAM supercell at one k-point, with the atoms relaxed from where r²SCAN left them after a search in PBEsol, and corrected for its size, with r²SCAN's changes of energy in a larger supercell of 120 atoms, with the 4f electrons of Er held in the core, as many as Er³⁺ has", "program": "Our DFT code, after the semilocal runs in VASP 6.6.1, with our own scripts for the search, the relaxations and the size correction", "known_error": "As it's run here, against 16 measured levels of s and p elements on a site (13 in Si or Ge), this method was 0.10 eV off on average, or 10% of the gap (42% at worst), and mostly too high, where guessing mid-gap is 31% off. That passed our mark. It gave no value for 2 more. The tests of the method as it's run here weren't blind: the calculation, and our rules for which values count, were refined after results on those cases had been seen, though nothing was fitted to them. Any level at which the 4f shell of Er gains or loses an electron is missing, and so is any charge that needs one."}, "values": {"host_band_gap_eV": 2.34, "stable_charges": null, "transition_levels": [{"charges": "+2/+1", "above_valence_band_eV": null, "below_conduction_band_eV": null}, {"charges": "+1/0", "above_valence_band_eV": null, "below_conduction_band_eV": null}]}}}, "agreement": "The functionals r²SCAN and HSE06 agree that this defect can turn positive (a donor level), and that it is stable at a charge of +2, +1 and 0. A level counts here however deep it is, and needn't dope the crystal. Further charges may be stable in each. The defect has no settled list of charges in DD-RSH-CAM. Of the levels that can be compared, (+2/+1) differs most: r²SCAN and HSE06 put it 74% and 59% of the way up their gaps, and differ by 15% of the gap. Levels that aren't settled in DD-RSH-CAM are left out of this comparison, and may differ more. These results aren't independent: the hybrids start from r²SCAN's structures and spins, or from each other's, and try no other charge, and r²SCAN takes HSE06's band edges.", "formation_energy_from_the_elements_in_mid_gap": {"about": "The guest comes from its element at 0 K, and any atom that it replaces returns to its own, so no compound limits their chemical potentials. The Fermi level is in the middle of HSE06's gap, and each method has its own lowest charge there. The elements have r²SCAN's structures and magnetic orders in each method, but for weak moments and moves worth under 0.05 eV, and any change that r²SCAN found in a larger supercell is added in each. Unless it's noted otherwise, the r²SCAN and rev-vdW-DF2 values are VASP's, shifted by our DFT code's difference from it on single points in r²SCAN. The HSE06 value comes from the same code and supercells as its levels, with no dispersion forces. The rev-vdW-DF2 value comes from single points in VASP on r²SCAN's structures and spins, at each charge within 0.5 eV of the lowest in r²SCAN. HSE06's and rev-vdW-DF2's formation energies haven't been checked against measurements. The shift of VASP's values is 0.39 eV upwards. The 4f electrons of Er are held in the core, in the metal too, which may move all these values alike by some tenths of an eV.", "r²SCAN": {"program": "VASP, shifted towards our DFT code", "charge": 2, "energy_eV": -3.17}, "HSE06": {"program": "our DFT code", "charge": 2, "energy_eV": -2.34, "by_charge_with_fermi_level_at_valence_band_top_eV": {"+2": -4.38, "+1": -3.18, "0": -1.63}}, "rev-vdW-DF2": {"program": "VASP, shifted towards our DFT code", "charge": 2, "energy_eV": -2.86}, "agreement": {"on_the_sign": "they agree", "spread_eV": 0.83, "spread_as_percent_of_the_mean_size": 30}}, "explaining_quantities": {"about": "These are for the first supercell, and the charges that came out stable, except those whose energy is only an estimate. Each functional relaxes from the last one's structure, and stops once it's predicted to gain under 8 meV more (16 in r²SCAN, after its first step), so distances may be a few hundredths of an Å off its own minimum, or still the last one's. One k-point can split bonds that should be equal, by as much as 6% for a soft centre in a narrow gap, and so a splitting of that size doesn't show a real distortion. A guest's move off its site may be false too. Orbitals are Kohn–Sham ones at the supercell's one k-point, which misses the band edges, and count from that functional's own valence-band top with no correction for the cell's charge, so they aren't transition levels. The nearest atoms needn't all be bonded.", "host_band_edges_on_r²SCAN's_structure_with_the_mean_potentials_aligned": {"r²SCAN": {"valence_band_top_eV": 0.0, "conduction_band_bottom_eV": 0.79}, "HSE06": {"valence_band_top_eV": -0.82, "conduction_band_bottom_eV": 1.21}}, "host_static_permittivity_in_r²SCAN_principal_values": [9.2, 9.2, 9.2], "r²SCAN": {"moments_and_shares": "within VASP's atomic spheres", "nearest_atoms_of_the_replaced_atom_Å": {"O": [1.84, 1.84]}, "by_charge": {"+2": {"nearest_atoms_Å": {"O": [2.11, 2.11, 2.24, 2.25]}, "guest_off_its_site_Å": 1.13, "largest_move_of_a_host_atom_Å": 0.98, "the_cell's_moment_μB": 0, "highest_filled_orbital": {"eV": -0.19, "percent_on_the_guest": 0}, "lowest_empty_orbital": {"eV": 0.84, "percent_on_the_guest": 3}}, "+1": {"nearest_atoms_Å": {"O": [2.12, 2.14, 2.23, 2.24]}, "guest_off_its_site_Å": 1.09, "largest_move_of_a_host_atom_Å": 1.02, "the_cell's_moment_μB": 1, "moment_on_the_guest_μB": 0.03, "highest_filled_orbital": {"eV": 0.69, "percent_on_the_guest": 4}, "lowest_empty_orbital": {"eV": 0.84, "percent_on_the_guest": 4}}, "0": {"nearest_atoms_Å": {"O": [2.12, 2.13, 2.22, 2.22]}, "guest_off_its_site_Å": 1.07, "largest_move_of_a_host_atom_Å": 1.02, "the_cell's_moment_μB": 0, "highest_filled_orbital": {"eV": 0.72, "percent_on_the_guest": 3}, "lowest_empty_orbital": {"eV": 1.31, "percent_on_the_guest": 2}}}}, "HSE06": {"moments_and_shares": "Hirshfeld's and Voronoi's, in our DFT code", "nearest_atoms_of_the_replaced_atom_Å": {"O": [1.84, 1.84]}, "by_charge": {"+2": {"nearest_atoms_Å": {"O": [2.13, 2.13, 2.29, 2.29]}, "guest_off_its_site_Å": 1.12, "largest_move_of_a_host_atom_Å": 0.95, "the_cell's_moment_μB": 0, "highest_filled_orbital": {"eV": -0.17, "percent_on_the_guest": 0}, "lowest_empty_orbital": {"eV": 2.02, "percent_on_the_guest": 4}}, "+1": {"nearest_atoms_Å": {"O": [2.14, 2.15, 2.26, 2.28]}, "guest_off_its_site_Å": 1.09, "largest_move_of_a_host_atom_Å": 0.96, "the_cell's_moment_μB": 1, "moment_on_the_guest_μB": 0.04, "highest_filled_orbital": {"eV": 1.29, "percent_on_the_guest": 3}, "lowest_empty_orbital": {"eV": 2.02, "percent_on_the_guest": 4}}, "0": {"nearest_atoms_Å": {"O": [2.14, 2.15, 2.25, 2.26]}, "guest_off_its_site_Å": 1.08, "largest_move_of_a_host_atom_Å": 0.94, "the_cell's_moment_μB": 0, "highest_filled_orbital": {"eV": 1.41, "percent_on_the_guest": 3}, "lowest_empty_orbital": {"eV": 2.46, "percent_on_the_guest": 1}}}}, "DD-RSH-CAM": {"moments_and_shares": "Hirshfeld's and Voronoi's, in our DFT code", "nearest_atoms_of_the_replaced_atom_Å": {"O": [1.84, 1.84]}, "by_charge": {"+2": {"is_settled": false, "nearest_atoms_Å": {"O": [2.12, 2.12, 2.28, 2.28]}, "guest_off_its_site_Å": 1.13, "largest_move_of_a_host_atom_Å": 0.96, "the_cell's_moment_μB": 0, "highest_filled_orbital": {"eV": -0.09, "percent_on_the_guest": 0}, "lowest_empty_orbital": {"eV": 2.41, "percent_on_the_guest": 4}}, "+1": {"is_settled": false, "nearest_atoms_Å": {"O": [2.12, 2.14, 2.24, 2.27]}, "guest_off_its_site_Å": 1.06, "largest_move_of_a_host_atom_Å": 0.92, "the_cell's_moment_μB": 1, "moment_on_the_guest_μB": 0.01, "highest_filled_orbital": {"eV": 1.54, "percent_on_the_guest": 3}, "lowest_empty_orbital": {"eV": 2.94, "percent_on_the_guest": 4}}, "0": {"is_settled": false, "nearest_atoms_Å": {"O": [2.12, 2.13, 2.24, 2.25]}, "guest_off_its_site_Å": 1.08, "largest_move_of_a_host_atom_Å": 0.95, "the_cell's_moment_μB": 0, "highest_filled_orbital": {"eV": 1.61, "percent_on_the_guest": 3}, "lowest_empty_orbital": {"eV": 2.9, "percent_on_the_guest": 2}}}}}, "structure": {"host": {"relaxed_in": "r²SCAN", "relaxed_by": "our DFT code", "origin_choice": 2, "cell": {"a": 4.247}, "sites": [["Cu", "4b", 0, 0, 0], ["O", "2a", 0.25, 0.25, 0.25]], "starting_structure": "a measured one from the Crystallography Open Database"}, "defect_in_r²SCAN": {"supercell_vectors_Å": [[0.0, -4.247, -8.493], [-8.493, 0.0, 4.247], [-4.247, 8.493, 0.0]], "the_16_nearest_atoms_from_the_guest_by_charge_Å": {"+2": [["O", 1.03, 1.8, 0.38], ["O", -1.06, -0.29, -1.8], ["O", 0.98, -2.01, 0.21], ["O", -0.95, -0.22, 2.03], ["Cu", 0.0, -2.03, 2.0], ["Cu", -2.35, 0.92, 1.43], ["Cu", -2.31, -1.45, -1.0], ["Cu", 2.43, -1.38, -0.83], ["Cu", 2.33, 0.98, 1.47], ["Cu", -0.08, -1.35, -2.97], ["Cu", -0.04, 3.01, 1.3], ["Cu", 0.0, -3.32, -0.74], ["Cu", 0.01, 0.74, 3.34], ["Cu", 2.05, 2.91, -0.66], ["Cu", -2.11, 0.77, -2.88], ["Cu", 2.12, 0.8, -2.98]], "+1": [["O", 0.34, 1.12, 1.77], ["O", -1.77, -1.18, -0.21], ["O", 0.3, 1.0, -1.97], ["O", 1.98, -1.01, -0.2], ["Cu", 1.38, -2.4, 0.92], ["Cu", 2.14, 0.02, -1.99], ["Cu", -0.77, 2.45, -1.43], ["Cu", 1.52, 2.34, 0.96], ["Cu", -1.02, -2.38, -1.44], ["Cu", -2.85, -0.11, -1.31], ["Cu", 1.36, 0.07, 2.93], ["Cu", -0.65, -0.01, -3.23], ["Cu", 3.33, -0.02, 0.69], ["Cu", -2.76, 2.24, 0.73], ["Cu", -0.65, 2.18, 2.92], ["Cu", -2.9, -2.14, 0.9]], "0": [["O", 0.36, 1.07, 1.8], ["O", -1.73, -1.22, -0.22], ["O", 1.94, -1.05, -0.19], ["O", 0.3, 1.04, -1.94], ["Cu", 1.35, -2.4, 0.96], ["Cu", -0.76, 2.48, -1.37], ["Cu", 2.13, 0.02, -2.04], ["Cu", 1.58, 2.29, 1.0], ["Cu", -0.97, -2.42, -1.45], ["Cu", -2.79, -0.12, -1.31], ["Cu", 1.38, 0.0, 2.94], ["Cu", -0.59, -0.02, -3.21], ["Cu", 3.34, -0.03, 0.59], ["Cu", -2.65, 2.25, 0.72], ["Cu", -0.63, 2.13, 2.93], ["Cu", -2.84, -2.18, 0.92]]}}}, "notes": {"on all the methods": ["Charges from +2 to 0 were calculated, in a supercell of 54 atoms whose images lie 9.5 Å apart. There, at one mean-value k-point, away from Γ, VASP relaxed 51 defect structures with PBEsol, and then, with r²SCAN, the best at each charge that the defect held. A relaxation stops, often at its first step in the second functional, once it is predicted to gain under 4 meV more in the first or 8 meV in the second (16 after its first step), and that gain is counted. One that runs out of steps may have up to 50 meV left. The size correction (after Kumagai and Oba) uses a static permittivity of 9.2. Of the structures in PBEsol, 36 began from random distortions, at charges of +2, +1 and 0, and 18 of these came to no usable end. Where PBEsol left other forms near the best there, the lowest few were relaxed in r²SCAN too. That stage, with its finds carried to nearby charges, lowered the first supercell's own state by 0.71 eV at +1 and 0.44 eV at 0.", "Only the nearest neighbours are listed, so longer bonds may be left out.", "Every value leaves out spin–orbit coupling, which in r²SCAN narrows the host's gap by 0.09 eV (11%).", "The host was relaxed with its symmetry kept. On a coarser k-mesh that both codes took, VASP's gap with the supercell's PAW files differs from our DFT code's in HSE06 by +0.007 eV (+0.4%), and in DD-RSH-CAM by +0.018 eV (+0.8%).", "DD-RSH-CAM's share of exact exchange comes from the electronic permittivity in r²SCAN, and wasn't made self-consistent. Fitted to the screening in the random-phase approximation on r²SCAN's bands, its inverse range is 1.37 Å⁻¹.", "The search can still miss a lower structure. In 91 settled defects of a random sample, twelve further random starting structures at each charge that they held lowered the least energy at some Fermi level by over 0.1 eV in 11, in r²SCAN's first supercell. The median of those falls was 0.4 eV (17% of the gap), and the largest 1.9 eV. Counting unstable charges too, 27 of 424 states fell by over 0.1 eV. This record's values include no such further random structures.", "At a charge of 0, the stage with random starts replaced the search's earlier state, for a gain of under 0.5 eV. That earlier state didn't go on to any larger supercell or hybrid, where it could be the lower. ", "To scale any error here, 0.1 eV is 4.9% of this crystal's gap in HSE06. The tests and other runs of ours that the methods' notes cite mostly used earlier builds of the programs."], "on r²SCAN": ["Aligned by the mean electrostatic potential, HSE06's valence-band top lies 0.82 eV below r²SCAN's, and its conduction-band bottom 0.42 eV above r²SCAN's, whose gap is 0.79 eV with the supercell's settings. Unless it is said below, a deep level stays put while those edges move, so its depth changes by that edge's shift.", "With r²SCAN, VASP also relaxed the states that are stable or nearly so in a larger supercell, of 120 atoms whose images lie 12.7 Å apart, and corrected them likewise. That changed their energies by +0.04 eV at +2, +0.02 eV at +1 and −0.01 eV at 0. The results include those changes, while the structures and the relaxation that follows a capture are the first cell's. Any other charge takes the change of the nearest one that was repeated. Counting from the valence-band top, the first cell alone gave (+2/+1) at 1.54 eV; (+1/0) at 1.86 eV.", "At a charge of +1 and 0 the electron has a wide orbital made of the band's own states, so that electron's energy is counted from the conduction-band bottom, and moves with it from r²SCAN to HSE06.", "At a charge of +2, it has 4 O at 2.11 to 2.25 Å, where Cu had 2 O at 1.84 Å, and lies 1.1 Å off the site, and one Cu atom has moved 1.0 Å away from the defect's site. At a charge of +1, with one unpaired electron and 38% of the atoms' spin on six Cu, it has 4 O at 2.12 to 2.24 Å, where Cu had 2 O at 1.84 Å, and lies 1.1 Å off the site, and one Cu atom has moved 1.0 Å away from the defect's site. At a charge of 0, it has 4 O at 2.12 to 2.22 Å, where Cu had 2 O at 1.84 Å, and lies 1.1 Å off the site, and one Cu atom has moved 1.0 Å away from the defect's site.", "The following capture's numbers are only for information, and aren't settled, since a carrier has a wide orbital, which so small a cell confines. At a charge of +1 the defect can capture a hole from the valence-band top, which frees 1.52 eV. The atoms then move, by 2.8 amu^½ Å in mass-weighted distance, and give 0.08 eV to phonons, so the emission peaks at 1.43 eV. Of that relaxation, 0.05 eV is the correction for the cell's size, mostly for the ions' polarisation beyond it. The motion and its forces are only those within the cell. They relax too little within the cell for the phonons' energy to be told from noise, but by a classical estimate the band is 0.15 eV wide at half its height at 300 K. As it came, that energy is 42 meV, for a Huang–Rhys factor of 2.0, which is only for information. The two states' parabolas cross 6.1 eV up, which is the classical barrier to capture without light. Any error in HSE06's gap passes into these energies.", "The 4f electrons of Er are held in the core, so any band edge, level or trapping that they would bring is left out. No run was made at a negative charge, since the search stops where PBEsol shows no level of the defect's own for more electrons, so such a state isn't ruled out.", "The supercell's shape and volume were held, and the strain around this Er reaches its images, so the formation energies may be too high or too low.", "The level (+1/0) is probably shallow, since nearly all of its depth is the correction for the cell's size.", "The formation energies count from the elements at 0 K, and not from a real growth, since a compound that limits that is held out so that predictions can be checked on it. So they don't tell how readily the defect forms, and may be below zero.", "Between the charges +2 and +1 this Er's Bader charge changes by only 0.02 e, so the carriers that make that difference probably lie mostly on the host's atoms.", "Between the charges +1 and 0 this Er's Bader charge changes by only 0.03 e, so the carriers that make that difference probably lie mostly on the host's atoms."], "on HSE06": ["Our DFT code then relaxed the perfect cell and three of the defect's structures in HSE06, on the same lattice. The perfect cell's atoms moved by up to 0.01 Å, which gained 0.01 eV, and the defect's structures were given the same moves beforehand. The valence-band top is the perfect cell's highest level, moved by HSE06's step from its k-point to the true top, and the gap of 2.0 eV is HSE06's by our DFT code.", "A carrier that is widely spread in r²SCAN isn't shown to be localised in the hybrid. Such an electron's level is less sure.", "At each structure's end our DFT code searched for a lower electronic state, with the net spin free. The atoms were held in that search, so it can miss a state that is lower only once they have moved. For the states that count it found none more than 0.03 eV lower.", "With r²SCAN, VASP also relaxed the states that are stable or nearly so in a larger supercell, of 120 atoms whose images lie 12.7 Å apart, and corrected them likewise. That changed their energies by +0.04 eV at +2, +0.02 eV at +1 and −0.01 eV at 0. HSE06 wasn't run in that cell, and its energies at those charges are given the same changes. Any other charge takes the change of the nearest one that was repeated.", "As the Fermi level rises through the gap, the defect's charge goes from +2 to +1, then 0. (+2/+1) lies 1.20 eV above the valence-band top and 0.84 eV below the conduction-band bottom. (+1/0) lies 1.55 eV above the valence-band top and 0.48 eV below the conduction-band bottom. No negative state was found to be stable in the gap.", "Counting from the valence-band top, the study from r²SCAN's energies, in the same gap, has (+2/+1) at 1.52 eV; (+1/0) at 1.83 eV.", "At a charge of +2, it has 4 O at 2.13 to 2.29 Å, where Cu had 2 O at 1.84 Å, and lies 1.1 Å off the site, and one Cu atom has moved 1.0 Å away from the defect's site. At a charge of +1, with one unpaired electron and 33% of the atoms' spin on three Cu, it has 4 O at 2.14 to 2.28 Å, where Cu had 2 O at 1.84 Å, and lies 1.1 Å off the site, and one Cu atom has moved 1.0 Å away from the defect's site. At a charge of 0, it has 4 O at 2.14 to 2.26 Å, where Cu had 2 O at 1.84 Å, and lies 1.1 Å off the site, and one Cu atom has moved 0.9 Å away from the defect's site.", "The defect's own relaxation in HSE06 gained 0.07 eV at +2, 0.09 eV at +1 and 0.11 eV at 0. At a charge of 0 a carrier has a wide orbital, which in so small a cell gains up to 0.19 eV too much by exchange with itself, so it may be bound that much less.", "The following capture's numbers are only for information, and aren't settled, since a carrier has a wide orbital, which so small a cell confines. At a charge of +1 the defect can capture a hole from the valence-band top, which frees 1.20 eV. The atoms then move, by 3.0 amu^½ Å in mass-weighted distance, and give 0.19 eV to phonons, so the emission peaks at 1.01 eV. Of that relaxation, 0.07 eV is the correction for the cell's size, mostly for the ions' polarisation beyond it. The motion and its forces are only those within the cell. By the forces that set off that motion, the phonons' mean energy is 45 meV, and so the Huang–Rhys factor is 4.3. That makes the band 0.22 eV wide at half its height in the cold, and 0.26 eV at 300 K. The two states' parabolas cross 1.3 eV up, which is the classical barrier to capture without light. Any error in HSE06's gap passes into these energies.", "The 4f electrons of Er are held in the core, so any band edge, level or trapping that they would bring is left out. No run was made at a negative charge, since the search stops where PBEsol shows no level of the defect's own for more electrons, so such a state isn't ruled out."], "on DD-RSH-CAM": ["Our DFT code then relaxed the perfect cell and three of the defect's structures in DD-RSH-CAM, on the same lattice. The perfect cell's atoms moved by up to 0.01 Å, which gained 0.01 eV, and the defect's structures were given the same moves beforehand. The valence-band top is the perfect cell's highest level, moved by DD-RSH-CAM's step from its k-point to the true top, and the gap of 2.3 eV is DD-RSH-CAM's by our DFT code. DD-RSH-CAM's share of exact exchange falls from 100% at short range to 12% at long range, which is the inverse of the crystal's electronic permittivity, and is half way between at 0.3 Å. In our tests DD-RSH-CAM gives Cu₂O its measured gap, but makes those of CuCl, CuBr and CuI 0.5 to 0.8 eV too wide.", "A carrier that is widely spread in r²SCAN isn't shown to be localised in the hybrid. Such an electron's level is less sure.", "At each structure's end our DFT code searched for a lower electronic state, with the net spin held, since that search didn't finish in the perfect cell. The atoms were held in that search, so it can miss a state that is lower only once they have moved. For the states that count it found none more than 0.03 eV lower.", "With r²SCAN, VASP also relaxed the states that are stable or nearly so in a larger supercell, of 120 atoms whose images lie 12.7 Å apart, and corrected them likewise. That changed their energies by +0.04 eV at +2, +0.02 eV at +1 and −0.01 eV at 0. DD-RSH-CAM wasn't run in that cell, and its energies at those charges are given the same changes. Any other charge takes the change of the nearest one that was repeated.", "As the Fermi level rises through the gap, the defect's charge seems to go from +2 to +1, then 0. (+2/+1) isn't settled, and came out 1.14 eV above the valence-band top and 1.20 eV below the conduction-band bottom. (+1/0) isn't settled, and came out 2.27 eV above the valence-band top and 0.07 eV below the conduction-band bottom. No negative state was found to be stable in the gap.", "Counting from the valence-band top, the study from r²SCAN's energies, in HSE06's gap of 2.0 eV, has (+2/+1) at 1.52 eV; (+1/0) at 1.83 eV. That puts (+2/+1) 0.52 eV and (+1/0) 0.20 eV below HSE06's conduction-band bottom.", "At a charge of +2, it has 4 O at 2.12 to 2.28 Å, where Cu had 2 O at 1.84 Å, and lies 1.1 Å off the site, and one Cu atom has moved 1.0 Å away from the defect's site. At a charge of +1, with one unpaired electron and 34% of the atoms' spin on eight Cu, it has 4 O at 2.12 to 2.27 Å, where Cu had 2 O at 1.84 Å, and lies 1.1 Å off the site, and one Cu atom has moved 0.9 Å away from the defect's site. At a charge of 0, it has 4 O at 2.12 to 2.25 Å, where Cu had 2 O at 1.84 Å, and lies 1.1 Å off the site, and one Cu atom has moved 0.9 Å away from the defect's site.", "The defect's own relaxation in DD-RSH-CAM gained 0.12 eV at +2, 0.17 eV at +1 and 0.16 eV at 0.", "The following capture's numbers are only for information, and aren't settled, since its level isn't. At a charge of +2 the defect can capture an electron from the conduction-band bottom, which frees 1.20 eV. Its luminescence isn't settled, since a carrier has a wide orbital, which in so small a cell gains too much by exchange with itself, so these numbers are only for information. The atoms then move, by 2.1 amu^½ Å in mass-weighted distance, and give 0.15 eV to phonons, so the emission peaks at 1.06 eV. By the forces that set off that motion, the phonons' mean energy is 43 meV, and so the Huang–Rhys factor is 3.4. That makes the band 0.19 eV wide at half its height in the cold, and 0.23 eV at 300 K. The two states' parabolas cross 1.9 eV up, which is the classical barrier to capture without light. Any error in DD-RSH-CAM's gap passes into these energies.", "The 4f electrons of Er are held in the core, so any band edge, level or trapping that they would bring is left out. No run was made at a negative charge, since the search stops where PBEsol shows no level of the defect's own for more electrons, so such a state isn't ruled out."]}, "run_times": ["HSE06 single point, with a search for lower states, in our DFT code, 2 runs (54 atoms): 312 to 329 s each on 8 vCPUs (AMD EPYC, Intel Xeon).", "HSE06 relaxation, with a search for lower states, in our DFT code, 5 runs (54 atoms): 165 to 2,745 s each on 8 vCPUs (AMD EPYC, Intel Xeon).", "HSE06 band edges of the host in our DFT code (6 atoms): 7 s on 16 vCPUs (AMD EPYC).", "DD-RSH-CAM single point, with a search for lower states, in our DFT code, 2 runs (54 atoms): 1,315 to 2,139 s each on 8 vCPUs (AMD EPYC).", "DD-RSH-CAM relaxation, with a search for lower states, in our DFT code, 5 runs (54 atoms): 234 to 4,177 s each on 8 vCPUs (AMD EPYC, Intel Xeon).", "DD-RSH-CAM band edges of the host in our DFT code (6 atoms): 8 s on 16 vCPUs (AMD EPYC).", "HSE06 single point of a reference in our DFT code, 2 runs (1 to 2 atoms): 30 to 38 s each on 8 vCPUs (AMD EPYC).", "r²SCAN single point, with a search for lower states, in our DFT code, 4 runs (54 atoms): 54 to 671 s each on 8 vCPUs (AMD EPYC, Intel Xeon).", "r²SCAN single point of a reference in our DFT code, 2 runs (1 to 2 atoms): 4 to 5 s each on 8 vCPUs (AMD EPYC)."]}